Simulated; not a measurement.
{"series": "A molecule breaks one of a surface atom's bonds (the etchant: HX; the proton's relay: none; the surface: Si(100)-(2×1), with one X on each dimer atom; the site: 1; the bond: to *Ge (a back bond); the atom's end groups: X₂; the atom's bonds to the solid: 2; the earlier steps: 1 × X₂; the atom's replaced neighbours: 1 Ge)", "what_changes": "the halogen X", "about": "These values are gathered from the members' own records, and the series may have further members that aren't given here. A pair of members is compared in the methods that have both. The methods disagree on it if two put it in opposite orders, each by more than any stated margin, and it's otherwise too close to tell if one is within that margin. Signs are counted likewise. A percentage is null where the mean size is within the margin. Agreement between methods doesn't show that they're right.", "quantities": [{"quantity": "the barrier from the lowest earlier minimum on the surface to the saddle, in eV", "methods_and_checks": ["Plane-wave PAW DFT on slabs in the DFT code, with no zero-point terms. A learned potential proposed the structures, r²SCAN+rVV10 converged them, and any other method is a single point on those. Where 17 saddles from the same search were set against experiments, mostly for small molecules on silicon and metals, r²SCAN+rVV10's energy from the gas was off by 0.38 eV on average (70% of their mean size), and too low in 16. Against seven measured activation energies of eliminations from silanes, halodisilanes and germanes in the gas, r²SCAN+rVV10 with zero-point terms was off by 0.18 eV on average (8%), and missed our mark on the changes between like reactions (0.28 eV off, or about 100% of their mean size). On those molecules ωB97M-V (7%) and CCSD(T) (5%) met our marks. The highest step of one atom's removal didn't predict the measured activation energies of eight whole etches of Si and SiO₂, and missed our mark. Three of those, all by halogens or their atoms, had a stage for which no path to a stable product was found, and the other five were off by 0.8 eV on average (about 80%). RPBE has no dispersion term, so can put a state that dispersion binds, as it does a large adsorbed molecule, far too high. The methods' agreement is therefore also counted without it. A value “on a cluster” is a hybrid's on the slab, corrected to the named method on a cluster that is cut from it, and so isn't independent of that hybrid's."], "members": [{"member": "F", "r²SCAN+rVV10": 1.32, "CCSD(T) on a cluster": 1.66, "HSE06-D3(BJ)": 1.47, "rev-vdW-DF2": 1.3, "RPBE": 1.33, "ωB97M-V": 1.56}, {"member": "Cl", "note": "Its own record lists a doubt. Its layer is crowded, and the value includes that strain or its relief.", "r²SCAN+rVV10": 1.44, "CCSD(T) on a cluster": 1.77, "HSE06-D3(BJ)": 1.53, "rev-vdW-DF2": 1.38, "RPBE": 1.96, "ωB97M-V on a cluster": 1.72}], "agreement": {"margin": 0.03, "all methods but CCSD(T) on a cluster and RPBE and ωB97M-V on a cluster": {"on_each_member's_sign": {"agree": 2, "disagree": 0}, "on_each_pair's_order": {"agree": 1, "disagree": 0}}, "all methods": {"on_each_member's_sign": {"agree": 2, "disagree": 0}, "on_each_pair's_order": {"agree": 1, "disagree": 0}}, "HSE06-D3(BJ) against r²SCAN+rVV10": {"on_each_member's_sign": {"agree": 2, "disagree": 0}, "on_each_pair's_order": {"agree": 1, "disagree": 0}, "mean_difference": 0.12, "mean_absolute_difference_as_percent_of_the_mean_size": 8.7, "mean_absolute_difference_in_changes_between_members_as_percent_of_their_mean_size": 50.0}, "rev-vdW-DF2 against r²SCAN+rVV10": {"on_each_member's_sign": {"agree": 2, "disagree": 0}, "on_each_pair's_order": {"agree": 1, "disagree": 0}, "mean_difference": -0.04, "mean_absolute_difference_as_percent_of_the_mean_size": 2.9, "mean_absolute_difference_in_changes_between_members_as_percent_of_their_mean_size": 33.3}, "CCSD(T) on a cluster against r²SCAN+rVV10": {"on_each_member's_sign": {"agree": 2, "disagree": 0}, "on_each_pair's_order": {"agree": 1, "disagree": 0}, "mean_difference": 0.335, "mean_absolute_difference_as_percent_of_the_mean_size": 24.3, "mean_absolute_difference_in_changes_between_members_as_percent_of_their_mean_size": 8.3}, "RPBE against r²SCAN+rVV10": {"on_each_member's_sign": {"agree": 2, "disagree": 0}, "on_each_pair's_order": {"agree": 1, "disagree": 0}, "mean_difference": 0.265, "mean_absolute_difference_as_percent_of_the_mean_size": 19.2, "mean_absolute_difference_in_changes_between_members_as_percent_of_their_mean_size": 425.0}}}, {"quantity": "the largest rise on the whole way from the reactants to the products, any desorption included, in eV", "methods_and_checks": ["Plane-wave PAW DFT on slabs in the DFT code, with no zero-point terms. A learned potential proposed the structures, r²SCAN+rVV10 converged them, and any other method is a single point on those. Where 17 saddles from the same search were set against experiments, mostly for small molecules on silicon and metals, r²SCAN+rVV10's energy from the gas was off by 0.38 eV on average (70% of their mean size), and too low in 16. Against seven measured activation energies of eliminations from silanes, halodisilanes and germanes in the gas, r²SCAN+rVV10 with zero-point terms was off by 0.18 eV on average (8%), and missed our mark on the changes between like reactions (0.28 eV off, or about 100% of their mean size). On those molecules ωB97M-V (7%) and CCSD(T) (5%) met our marks. The highest step of one atom's removal didn't predict the measured activation energies of eight whole etches of Si and SiO₂, and missed our mark. Three of those, all by halogens or their atoms, had a stage for which no path to a stable product was found, and the other five were off by 0.8 eV on average (about 80%). RPBE has no dispersion term, so can put a state that dispersion binds, as it does a large adsorbed molecule, far too high. The methods' agreement is therefore also counted without it. A value “on a cluster” is a hybrid's on the slab, corrected to the named method on a cluster that is cut from it, and so isn't independent of that hybrid's."], "members": [{"member": "F", "r²SCAN+rVV10": 1.32, "CCSD(T) on a cluster": 1.66, "HSE06-D3(BJ)": 1.47, "rev-vdW-DF2": 1.3, "RPBE": 1.39, "ωB97M-V": 1.56}, {"member": "Cl", "note": "Its own record lists a doubt. Its layer is crowded, and the value includes that strain or its relief.", "r²SCAN+rVV10": 1.44, "CCSD(T) on a cluster": 1.77, "HSE06-D3(BJ)": 1.53, "rev-vdW-DF2": 1.38, "RPBE": 2.0, "ωB97M-V on a cluster": 1.72}], "agreement": {"margin": 0.03, "all methods but CCSD(T) on a cluster and RPBE and ωB97M-V on a cluster": {"on_each_member's_sign": {"agree": 2, "disagree": 0}, "on_each_pair's_order": {"agree": 1, "disagree": 0}}, "all methods": {"on_each_member's_sign": {"agree": 2, "disagree": 0}, "on_each_pair's_order": {"agree": 1, "disagree": 0}}, "HSE06-D3(BJ) against r²SCAN+rVV10": {"on_each_member's_sign": {"agree": 2, "disagree": 0}, "on_each_pair's_order": {"agree": 1, "disagree": 0}, "mean_difference": 0.12, "mean_absolute_difference_as_percent_of_the_mean_size": 8.7, "mean_absolute_difference_in_changes_between_members_as_percent_of_their_mean_size": 50.0}, "rev-vdW-DF2 against r²SCAN+rVV10": {"on_each_member's_sign": {"agree": 2, "disagree": 0}, "on_each_pair's_order": {"agree": 1, "disagree": 0}, "mean_difference": -0.04, "mean_absolute_difference_as_percent_of_the_mean_size": 2.9, "mean_absolute_difference_in_changes_between_members_as_percent_of_their_mean_size": 33.3}, "CCSD(T) on a cluster against r²SCAN+rVV10": {"on_each_member's_sign": {"agree": 2, "disagree": 0}, "on_each_pair's_order": {"agree": 1, "disagree": 0}, "mean_difference": 0.335, "mean_absolute_difference_as_percent_of_the_mean_size": 24.3, "mean_absolute_difference_in_changes_between_members_as_percent_of_their_mean_size": 8.3}, "RPBE against r²SCAN+rVV10": {"on_each_member's_sign": {"agree": 2, "disagree": 0}, "on_each_pair's_order": {"agree": 1, "disagree": 0}, "mean_difference": 0.315, "mean_absolute_difference_as_percent_of_the_mean_size": 22.8, "mean_absolute_difference_in_changes_between_members_as_percent_of_their_mean_size": 408.3}}}, {"quantity": "the saddle's energy from the gas, in eV", "methods_and_checks": ["Plane-wave PAW DFT on slabs in the DFT code, with no zero-point terms. A learned potential proposed the structures, r²SCAN+rVV10 converged them, and any other method is a single point on those. Where 17 saddles from the same search were set against experiments, mostly for small molecules on silicon and metals, r²SCAN+rVV10's energy from the gas was off by 0.38 eV on average (70% of their mean size), and too low in 16. Against seven measured activation energies of eliminations from silanes, halodisilanes and germanes in the gas, r²SCAN+rVV10 with zero-point terms was off by 0.18 eV on average (8%), and missed our mark on the changes between like reactions (0.28 eV off, or about 100% of their mean size). On those molecules ωB97M-V (7%) and CCSD(T) (5%) met our marks. The highest step of one atom's removal didn't predict the measured activation energies of eight whole etches of Si and SiO₂, and missed our mark. Three of those, all by halogens or their atoms, had a stage for which no path to a stable product was found, and the other five were off by 0.8 eV on average (about 80%). RPBE has no dispersion term, so can put a state that dispersion binds, as it does a large adsorbed molecule, far too high. The methods' agreement is therefore also counted without it. A value “on a cluster” is a hybrid's on the slab, corrected to the named method on a cluster that is cut from it, and so isn't independent of that hybrid's."], "members": [{"member": "F", "r²SCAN+rVV10": 0.95, "CCSD(T) on a cluster": 1.35, "HSE06-D3(BJ)": 1.21, "rev-vdW-DF2": 1.02, "RPBE": 1.39, "ωB97M-V": 1.21}, {"member": "Cl", "note": "Its own record lists a doubt. Its layer is crowded, and the value includes that strain or its relief.", "r²SCAN+rVV10": 1.28, "CCSD(T) on a cluster": 1.61, "HSE06-D3(BJ)": 1.34, "rev-vdW-DF2": 1.23, "RPBE": 2.0, "ωB97M-V on a cluster": 1.55}], "agreement": {"margin": 0.03, "all methods but CCSD(T) on a cluster and RPBE and ωB97M-V on a cluster": {"on_each_member's_sign": {"agree": 2, "disagree": 0}, "on_each_pair's_order": {"agree": 1, "disagree": 0}}, "all methods": {"on_each_member's_sign": {"agree": 2, "disagree": 0}, "on_each_pair's_order": {"agree": 1, "disagree": 0}}, "HSE06-D3(BJ) against r²SCAN+rVV10": {"on_each_member's_sign": {"agree": 2, "disagree": 0}, "on_each_pair's_order": {"agree": 1, "disagree": 0}, "mean_difference": 0.16, "mean_absolute_difference_as_percent_of_the_mean_size": 14.3, "mean_absolute_difference_in_changes_between_members_as_percent_of_their_mean_size": 60.6}, "rev-vdW-DF2 against r²SCAN+rVV10": {"on_each_member's_sign": {"agree": 2, "disagree": 0}, "on_each_pair's_order": {"agree": 1, "disagree": 0}, "mean_difference": 0.01, "mean_absolute_difference_as_percent_of_the_mean_size": 5.4, "mean_absolute_difference_in_changes_between_members_as_percent_of_their_mean_size": 36.4}, "CCSD(T) on a cluster against r²SCAN+rVV10": {"on_each_member's_sign": {"agree": 2, "disagree": 0}, "on_each_pair's_order": {"agree": 1, "disagree": 0}, "mean_difference": 0.365, "mean_absolute_difference_as_percent_of_the_mean_size": 32.7, "mean_absolute_difference_in_changes_between_members_as_percent_of_their_mean_size": 21.2}, "RPBE against r²SCAN+rVV10": {"on_each_member's_sign": {"agree": 2, "disagree": 0}, "on_each_pair's_order": {"agree": 1, "disagree": 0}, "mean_difference": 0.58, "mean_absolute_difference_as_percent_of_the_mean_size": 52.0, "mean_absolute_difference_in_changes_between_members_as_percent_of_their_mean_size": 84.8}}}, {"quantity": "the adsorption energy, in eV", "methods_and_checks": ["Plane-wave PAW DFT on slabs in the DFT code, with no zero-point terms. A learned potential proposed the structures, r²SCAN+rVV10 converged them, and any other method is a single point on those. Where 17 saddles from the same search were set against experiments, mostly for small molecules on silicon and metals, r²SCAN+rVV10's energy from the gas was off by 0.38 eV on average (70% of their mean size), and too low in 16. Against seven measured activation energies of eliminations from silanes, halodisilanes and germanes in the gas, r²SCAN+rVV10 with zero-point terms was off by 0.18 eV on average (8%), and missed our mark on the changes between like reactions (0.28 eV off, or about 100% of their mean size). On those molecules ωB97M-V (7%) and CCSD(T) (5%) met our marks. The highest step of one atom's removal didn't predict the measured activation energies of eight whole etches of Si and SiO₂, and missed our mark. Three of those, all by halogens or their atoms, had a stage for which no path to a stable product was found, and the other five were off by 0.8 eV on average (about 80%). RPBE has no dispersion term, so can put a state that dispersion binds, as it does a large adsorbed molecule, far too high. The methods' agreement is therefore also counted without it. A value “on a cluster” is a hybrid's on the slab, corrected to the named method on a cluster that is cut from it, and so isn't independent of that hybrid's."], "members": [{"member": "F", "r²SCAN+rVV10": -0.37, "CCSD(T) on a cluster": -0.31, "HSE06-D3(BJ)": -0.26, "rev-vdW-DF2": -0.28, "RPBE": 0.06, "ωB97M-V": -0.35}, {"member": "Cl", "note": "Its own record lists a doubt. Its layer is crowded, and the value includes that strain or its relief.", "r²SCAN+rVV10": -0.16, "CCSD(T) on a cluster": -0.17, "HSE06-D3(BJ)": -0.18, "rev-vdW-DF2": -0.15, "RPBE": 0.04, "ωB97M-V on a cluster": -0.17}], "agreement": {"margin": 0.03, "all methods but CCSD(T) on a cluster and RPBE and ωB97M-V on a cluster": {"on_each_member's_sign": {"agree": 2, "disagree": 0}, "on_each_pair's_order": {"agree": 1, "disagree": 0}}, "all methods": {"on_each_member's_sign": {"agree": 0, "disagree": 2}, "on_each_pair's_order": {"agree": 0, "disagree": 0, "too_close_to_tell": 1}}, "HSE06-D3(BJ) against r²SCAN+rVV10": {"on_each_member's_sign": {"agree": 2, "disagree": 0}, "on_each_pair's_order": {"agree": 1, "disagree": 0}, "mean_difference": 0.045, "mean_absolute_difference_as_percent_of_the_mean_size": 24.5, "mean_absolute_difference_in_changes_between_members_as_percent_of_their_mean_size": 61.9}, "rev-vdW-DF2 against r²SCAN+rVV10": {"on_each_member's_sign": {"agree": 2, "disagree": 0}, "on_each_pair's_order": {"agree": 1, "disagree": 0}, "mean_difference": 0.05, "mean_absolute_difference_as_percent_of_the_mean_size": 18.9, "mean_absolute_difference_in_changes_between_members_as_percent_of_their_mean_size": 38.1}, "CCSD(T) on a cluster against r²SCAN+rVV10": {"on_each_member's_sign": {"agree": 2, "disagree": 0}, "on_each_pair's_order": {"agree": 1, "disagree": 0}, "mean_difference": 0.025, "mean_absolute_difference_as_percent_of_the_mean_size": 13.2, "mean_absolute_difference_in_changes_between_members_as_percent_of_their_mean_size": 33.3}, "RPBE against r²SCAN+rVV10": {"on_each_member's_sign": {"agree": 0, "disagree": 2}, "on_each_pair's_order": {"agree": 0, "disagree": 0, "too_close_to_tell": 1}, "mean_difference": 0.315, "mean_absolute_difference_as_percent_of_the_mean_size": 118.9, "mean_absolute_difference_in_changes_between_members_as_percent_of_their_mean_size": 109.5}}}, {"quantity": "the reaction energy, in eV", "methods_and_checks": ["Plane-wave PAW DFT on slabs in the DFT code, with no zero-point terms. A learned potential proposed the structures, r²SCAN+rVV10 converged them, and any other method is a single point on those. Where 17 saddles from the same search were set against experiments, mostly for small molecules on silicon and metals, r²SCAN+rVV10's energy from the gas was off by 0.38 eV on average (70% of their mean size), and too low in 16. Against seven measured activation energies of eliminations from silanes, halodisilanes and germanes in the gas, r²SCAN+rVV10 with zero-point terms was off by 0.18 eV on average (8%), and missed our mark on the changes between like reactions (0.28 eV off, or about 100% of their mean size). On those molecules ωB97M-V (7%) and CCSD(T) (5%) met our marks. The highest step of one atom's removal didn't predict the measured activation energies of eight whole etches of Si and SiO₂, and missed our mark. Three of those, all by halogens or their atoms, had a stage for which no path to a stable product was found, and the other five were off by 0.8 eV on average (about 80%). RPBE has no dispersion term, so can put a state that dispersion binds, as it does a large adsorbed molecule, far too high. The methods' agreement is therefore also counted without it. A value “on a cluster” is a hybrid's on the slab, corrected to the named method on a cluster that is cut from it, and so isn't independent of that hybrid's."], "members": [{"member": "F", "r²SCAN+rVV10": -1.18, "CCSD(T) on a cluster": -1.12, "HSE06-D3(BJ)": -0.92, "rev-vdW-DF2": -0.98, "RPBE": -0.6, "ωB97M-V": -1.16}, {"member": "Cl", "note": "Its own record lists a doubt. Its layer is crowded, and the value includes that strain or its relief.", "r²SCAN+rVV10": -0.95, "CCSD(T) on a cluster": -0.93, "HSE06-D3(BJ)": -0.86, "rev-vdW-DF2": -0.72, "RPBE": -0.04, "ωB97M-V on a cluster": -0.99}], "agreement": {"margin": 0.03, "all methods but CCSD(T) on a cluster and RPBE and ωB97M-V on a cluster": {"on_each_member's_sign": {"agree": 2, "disagree": 0}, "on_each_pair's_order": {"agree": 1, "disagree": 0}}, "all methods": {"on_each_member's_sign": {"agree": 2, "disagree": 0}, "on_each_pair's_order": {"agree": 1, "disagree": 0}}, "HSE06-D3(BJ) against r²SCAN+rVV10": {"on_each_member's_sign": {"agree": 2, "disagree": 0}, "on_each_pair's_order": {"agree": 1, "disagree": 0}, "mean_difference": 0.175, "mean_absolute_difference_as_percent_of_the_mean_size": 16.4, "mean_absolute_difference_in_changes_between_members_as_percent_of_their_mean_size": 73.9}, "rev-vdW-DF2 against r²SCAN+rVV10": {"on_each_member's_sign": {"agree": 2, "disagree": 0}, "on_each_pair's_order": {"agree": 1, "disagree": 0}, "mean_difference": 0.215, "mean_absolute_difference_as_percent_of_the_mean_size": 20.2, "mean_absolute_difference_in_changes_between_members_as_percent_of_their_mean_size": 13.0}, "CCSD(T) on a cluster against r²SCAN+rVV10": {"on_each_member's_sign": {"agree": 2, "disagree": 0}, "on_each_pair's_order": {"agree": 1, "disagree": 0}, "mean_difference": 0.04, "mean_absolute_difference_as_percent_of_the_mean_size": 3.8, "mean_absolute_difference_in_changes_between_members_as_percent_of_their_mean_size": 17.4}, "RPBE against r²SCAN+rVV10": {"on_each_member's_sign": {"agree": 2, "disagree": 0}, "on_each_pair's_order": {"agree": 1, "disagree": 0}, "mean_difference": 0.745, "mean_absolute_difference_as_percent_of_the_mean_size": 70.0, "mean_absolute_difference_in_changes_between_members_as_percent_of_their_mean_size": 143.5}}}]}